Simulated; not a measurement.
{"formula": "Tl2HgPdCl6", "space_group": "C2/m", "property": "spin–orbit splittings at the band edges", "method": {"name": "r²SCAN with spin–orbit coupling", "program": "dft", "known_error": "In our tests on 11 semiconductors with no atom heavier than tellurium, r²SCAN's split-off energies were typically 5% under the measured ones (in Carrier and Wei, arXiv:cond-mat/0403409), while its gaps are usually too narrow, and its spin splittings have had only one test against measurement (Sakano et al., arXiv:1205.3005)."}, "notes": ["The bands, and so the gap, were made self-consistent with spin–orbit coupling, with no atom moved.", "The crystal has an inversion, which with time reversal keeps every level twofold, so no band's spins are split.", "Coordinates of k are in the reciprocal axes of the conventional cell.", "The remaining notes are on the crystal's structure and ground state.", "In our tests on compounds of Rh, Ir, Pd, Pt or Au with oxygen or a halogen, the gap in r²SCAN+rVV10 was typically 30 to 50% narrower than HSE06's, which may itself be too wide."], "values": {"r²SCAN_gap_without_the_coupling_eV": 1.44, "r²SCAN_gap_with_the_coupling_eV": 1.4, "valence_top_at": "Γ", "conduction_bottom_at": "near k = (0.31, 0.51, −0.02)", "valence_spin_splitting_meV": 0, "valence_spin_splitting_coefficient_α_eV_Å": 0, "conduction_spin_splitting_meV": 0, "conduction_spin_splitting_coefficient_α_eV_Å": 0}, "structure": {"cell": {"a": 11.612, "b": 6.852, "c": 7.857, "beta": 118.26}, "sites": [["Tl", "4i", 0.2178, 0, 0.7061], ["Hg", "2a", 0, 0, 0], ["Pd", "2d", 0, 0.5, 0.5], ["Cl", "4i", 0.2272, 0, 0.1363], ["Cl", "8j", 0.0519, 0.2621, 0.3384]], "relaxed_in": "r²SCAN+rVV10", "starting_structure": "a calculated one from the Alexandria database"}, "ground_state": {"method": "r²SCAN+rVV10", "program": "dft", "energy_above_hull_meV_per_atom": 21, "magnetic_order": "none"}, "notes_on_the_results": {"notes": ["Without the coupling, neither edge is a threefold level that lies clear of the other bands, so no split-off energy is given."]}, "run_times": {"this_property": ["r²SCAN single point, 2 runs (10 atoms): 7 s (36 k-points) and 10 s (144 k-points) on 4 vCPUs (AMD EPYC).", "r²SCAN single point with band energies (10 atoms, 36 k-points, bands at 76 k-points): 9 s on 16 vCPUs (Intel Xeon).", "r²SCAN single point with band energies (10 atoms, 36 k-points, bands at 42 k-points): 8 s on 4 vCPUs (AMD EPYC).", "r²SCAN+SOC single point with band energies (10 atoms, 36 k-points, with a search for the band edges over many further k-points): 14 s on 16 vCPUs (Intel Xeon).", "Together these used 7.8 vCPU-minutes."]}}